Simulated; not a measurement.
{"formula": "Zr7Co3", "space_group": "P6_3mc", "property": "magnetic ground state among collinear orders", "method": {"name": "r²SCAN", "program": "dft", "known_error": "On metals of V to Ni other than oxides and halides in our tests, it told rightly whether a magnet has a net moment or is an antiferromagnet in 82 of 96, made strong magnets' net moments 14% too large on average, and gave moments to 13 of 22 that have no magnetic order. Its competing phases and elements may have used any of our builds. Put on one zero, their energies agreed within 0.13 meV per atom in nine of ten, but about one magnetic run in fifty ended in another state."}, "notes": ["r²SCAN puts the magnetic metals Cr, Fe and Co too low in energy beside many of their compounds, so one that has been made can seem unstable, most of all where that element is among its competing phases."], "values": {"magnetic_order": "none", "kind_of_order_is_decided_in_this_method": true, "net_moment_μB_per_formula_unit": 0.0}, "structure": {"cell": {"a": 8.901, "c": 5.601}, "sites": [["Zr", "2b", "1/3", "2/3", 0], ["Zr", "6c", 0.1298, 0.8702, 0.2024], ["Zr", "6c", 0.4616, 0.5384, 0.5084], ["Co", "6c", 0.1889, 0.8111, 0.7552]], "relaxed_in": "r²SCAN", "starting_structure": "a calculated one from the Alexandria database"}, "ground_state": {"method": "r²SCAN", "program": "dft", "energy_above_hull_meV_per_atom": 29}, "notes_on_the_results": {"notes": ["No lower state came from starting with parallel or opposed spins."]}}